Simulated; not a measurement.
{"formula": "Sr2Pd2Ga", "space_group": "Immm", "property": "electric field gradients and quadrupole couplings", "method": {"name": "r²SCAN", "program": "our DFT code", "known_error": "In our tests on 74 crystals, 83 quadrupole couplings of various elements lay typically 10% from the measured ones, and within 25% four times in five, though small ones can be far off."}, "notes": ["The gradients are for atoms at rest. Vzz is the tensor's principal value of largest size. A coupling is the size of eQVzz/h, for the isotope's tabulated quadrupole moment Q (Stone, IAEA, INDC(NDS)-0833, 2021).", "The gradient at Pd is what is left of large parts that cancel. In our repeats of gradients over 0.3 × 10²¹ V/m² that passed our other checks, our DFT code's and VASP's sizes differed by over a quarter at 3 of 36 sites of Pd and 12 of 55 of Pt."], "caution": "Some of these results are doubtful; see the notes after them.", "values": {"sites": {"Sr": {"Vzz_1e21_V_per_m2": -5.7, "asymmetry": 0.49, "isotope": "87Sr", "quadrupole_coupling_size_MHz": 42.0, "highest_NQR_line_MHz": 6.87}, "Pd": {"Vzz_1e21_V_per_m2": -9.44, "asymmetry": 0.8, "isotope": "105Pd", "quadrupole_coupling_size_MHz": 151, "highest_NQR_line_MHz": 41.2}, "Ga": {"Vzz_1e21_V_per_m2": 5.6, "asymmetry": 0.5, "Vzz_axis": "along c", "isotope": "69Ga", "quadrupole_coupling_size_MHz": 23.1, "highest_NQR_line_MHz": 12.0}}}, "structure": {"cell": {"a": 4.318, "b": 5.862, "c": 9.593}, "sites": [["Sr", "4i", 0, 0, 0.3071], ["Pd", "4g", 0, 0.241, 0], ["Ga", "2b", 0, 0.5, 0.5]], "relaxed_in": "r²SCAN", "starting_structure": "a calculated one from the Alexandria database"}, "ground_state": {"method": "r²SCAN", "program": "our DFT code", "energy_above_hull_meV_per_atom": 20, "magnetic_order": "none"}, "notes_on_the_results": {"notes": ["At Ga, a coarser mesh of k-points changes the gradient by 5%.", "By Löwdin's projections, Ga's p orbital along the axis of Vzz holds 0.79 electrons, and the two across it 0.77 each on average. These counts move charge from anions to cations, so they compare only between sites with like neighbours, and to about 0.03 electron. In our tests an imbalance of under 0.2 electron followed the gradient poorly.", "At Sr and Pd, a coarser mesh of k-points may change the gradient by up to a quarter, or by 0.04 × 10²¹ V/m² where it is small.", "Where the asymmetry is near 1, Vzz's sign and axis say little.", "The remaining notes are on the crystal's structure and ground state.", "The crystal lies 20 meV per atom above another structure of this formula, one built by analogy with a form of Sr₂Pd₂In, in space group C2/c."]}, "run_times": {"this_property": ["Our DFT code, r²SCAN single point with electric field gradients (5 atoms, 3,645 k-points): 20 s on 16 vCPUs (Intel Xeon).", "Our DFT code, r²SCAN single point with electric field gradients (5 atoms, 1,944 k-points): 49 s on 4 vCPUs (Intel Xeon).", "Our DFT code, r²SCAN single point (5 atoms, 800 k-points): 43 s on 4 vCPUs (Intel Xeon).", "Together these used 11 vCPU-minutes."]}}